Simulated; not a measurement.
{"formula": "CdIn4P4S", "space_group": "R3m", "property": "surface energy and band edges", "of": {"face": "(1 0 -1 1)", "terminations": ["S, with In at 0.18 Å beneath it as cut", "In, with P at 0.18 Å and Cd at 0.72 Å beneath it as cut"]}, "method": {"name": "r²SCAN+rVV10 on a slab", "program": "dft"}, "notes": ["The cut breaks 7.1 In–P (2.53 to 2.54 Å) and 2.8 Cd–S (2.59 Å) bonds per nm², for the two new faces together.", "The slab's two sides differ, so its energy and stress are their means, and any pair of numbers is in the order of the terminations.", "The slab is bare and stoichiometric. A learned potential (PET-OMat) chose its cut."], "caution": "Some of these results are doubtful; see the notes after them.", "structure": {"cell": {"a": 4.156, "c": 50.997}, "sites": [["Cd", "3a", 0, 0, 0], ["In", "3a", 0, 0, 0.1988], ["In", "3a", 0, 0, 0.3988], ["In", "3a", 0, 0, 0.5985], ["In", "3a", 0, 0, 0.7988], ["P", "3a", 0, 0, 0.0491], ["P", "3a", 0, 0, 0.2492], ["P", "3a", 0, 0, 0.4491], ["P", "3a", 0, 0, 0.8491], ["S", "3a", 0, 0, 0.6475]], "relaxed_in": "r²SCAN+rVV10", "starting_structure": "a calculated one, made by putting other elements into a structure from the Materials Project or the Crystallography Open Database and relaxing it with the learned potential PET-OMat", "slab": {"atoms": 100, "thickness_A": 18.0, "surface_cell": {"a": 8.31, "b": 17.17, "gamma": 97.0}}}, "values": {"mean_surface_energy_J_per_m2": null, "ionisation_energy_eV": null, "electron_affinity_eV": null}, "ground_state": {"method": "r²SCAN+rVV10", "program": "dft", "energy_above_hull_meV_per_atom": 8, "magnetic_order": "none"}, "notes_on_the_results": {"notes": ["As cut, the slab has an electric field inside, from a polar cut or from charge that passes between its sides, and it wasn't relaxed. Another termination of this face needn't have one. Such a field tilts a slab's levels, and makes its energy depend on its thickness. So its figures are unreliable, and none is given as a value.", "The remaining notes are on the crystal's structure and ground state.", "At its size, the gap in r²SCAN+rVV10 is typically 20 to 40% too narrow, by our tests, and can be under half the real one."], "on_the_method": {"known_error": "None applies, since it gives no value."}}, "run_times": {"this_property": ["The learned potential PET-OMat, first guess at the structure, which DFT may not use (10 atoms): 10 s on 4 vCPUs (AMD EPYC).", "The learned potential PET-OMat, screening and relaxations of candidate slabs, 4 runs (at most 128 atoms): from 50 s (1 face) to 4.3 min (14 faces) on 16 vCPUs (AMD EPYC), summing to 8.6 min.", "r²SCAN+rVV10 relaxation in a fixed cell, 4 runs (cell with vacuum): from 46 s (50 atoms, 6 k-points, 5 steps) to 2.4 min (80 atoms, 8 k-points, 6 steps) on 16 vCPUs (AMD EPYC), summing to 6.1 min.", "r²SCAN+rVV10 single point, 22 runs: from 8 s (10 atoms, 119 k-points) to 9.0 min (100 atoms, 28 k-points, cell with vacuum) on 16 vCPUs (AMD EPYC), summing to 54 min.", "r²SCAN+rVV10 single point (10 atoms, 136 k-points): 27 s on 4 vCPUs (AMD EPYC).", "r²SCAN+rVV10 single point with band energies, 2 runs (80 atoms, cell with vacuum): 3.0 min (7 k-points, bands at 15 k-points) and 3.1 min (8 k-points, bands at 17 k-points) on 16 vCPUs (AMD EPYC).", "r²SCAN+rVV10 single point with band energies (10 atoms, 100 k-points, bands at 1 k-point): 13 s on 4 vCPUs (AMD EPYC).", "HSE06 single point (10 atoms, 100 k-points): 22 s on 16 vCPUs (AMD EPYC).", "HSE06 single point, 2 runs (50 atoms, cell with vacuum): 17 min (3 k-points) and 30 min (4 k-points) on 16 vCPUs (AMD EPYC).", "Together these used 33 vCPU-hours.", "These runs were for 7 cuts of its faces together."]}}